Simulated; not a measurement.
{"formula": "Zn2SeS", "space_group": "P-4m2", "property": "Seebeck coefficient against doping and temperature", "of": {"carriers": "holes"}, "method": {"name": "Boltzmann equation at a constant relaxation time, on HSE06's bands with spin–orbit coupling, as our own script fitted them to its levels and r²SCAN's", "program": "The DFT code and BoltzTraP2 26.3.1"}, "notes": ["BoltzTraP2 interpolated the bands from 179 k-points that symmetry leaves distinct, and misses further points near the edges by about 1 meV.", "Each mass is that of one parabolic band with as many holes and the same conductivity or Seebeck coefficient.", "The values without an axis are for grains of all orientations side by side.", "While one sign of carrier conducts, the coefficient depends on how the relaxation time changes with energy, and not on its length. The second set of values has scattering in proportion to the density of states, which in doped crystals missed measurements by more, nearly always falling short, and sometimes had the wrong sign.", "Doping only moves the Fermi level in the static crystal's bands, which is crude at 10²¹ per cm³. Phonon drag and polarons are left out, and whether the crystal can be so doped or so heated isn't calculated.", "The remaining notes are on the crystal's structure and ground state.", "The gap in r²SCAN is typically 20 to 30% too narrow, by our tests."], "caution": "Some of these results are doubtful; see the notes after them.", "values": {"net_doping_per_cm3": [1e+18, 1e+19, 1e+20, 1e+21], "seebeck_coefficient_microvolt_per_K": {"300 K": [475, 289, 143, 52], "600 K": [615, 418, 236, 102], "900 K": [691, 494, 302, 145]}, "seebeck_coefficient_with_scattering_by_density_of_states_microvolt_per_K": {"300 K": [352, 172, 73, 21], "600 K": [499, 305, 144, 48], "900 K": [582, 385, 204, 75]}, "seebeck_coefficient_by_axis_microvolt_per_K": {"a": {"300 K": [468, 283, 142, 52], "600 K": [612, 416, 235, 102], "900 K": [691, 493, 302, 146]}, "c": {"300 K": [495, 305, 146, 52], "600 K": [620, 423, 237, 102], "900 K": [692, 495, 302, 143]}}, "conductivity_over_relaxation_time_1e18_per_ohm_m_s": {"300 K": [0.04, 0.39, 3.5, 32], "600 K": [0.035, 0.35, 3.4, 32], "900 K": [0.033, 0.33, 3.3, 31]}, "conductivity_over_relaxation_time_by_axis_1e18_per_ohm_m_s": {"a": {"300 K": [0.044, 0.42, 3.7, 34], "600 K": [0.037, 0.37, 3.6, 33], "900 K": [0.035, 0.35, 3.5, 33]}, "c": {"300 K": [0.032, 0.32, 3.2, 28], "600 K": [0.031, 0.31, 3.1, 28], "900 K": [0.03, 0.3, 3.0, 28]}}, "fermi_level_below_the_valence_band_top_eV": {"300 K": [-0.07, 0.0, 0.08, 0.28], "600 K": [-0.21, -0.09, 0.04, 0.26], "900 K": [-0.39, -0.21, -0.02, 0.24]}, "conductivity_mass_in_electron_masses": {"300 K": [0.71, 0.73, 0.79, 0.89], "600 K": [0.8, 0.8, 0.82, 0.89], "900 K": [0.84, 0.84, 0.85, 0.9]}, "seebeck_mass_in_electron_masses": {"300 K": [0.87, 0.94, 1.2, 1.7], "600 K": [1.3, 1.3, 1.4, 1.8], "900 K": [1.5, 1.6, 1.6, 1.9]}, "highest_power_factor_over_relaxation_time_1e10_W_per_m_K2_s": {"300 K": 8.5, "600 K": 33, "900 K": 66}, "doping_at_that_power_factor_per_cm3": {"300 K": 1e+21, "600 K": 1e+21, "900 K": 1e+21}, "seebeck_coefficient_at_that_power_factor_microvolt_per_K": {"300 K": 52, "600 K": 102, "900 K": 145}, "with_a_coefficient_of_at_least_100_microvolt_per_K": {"highest_power_factor_over_relaxation_time_1e10_W_per_m_K2_s": {"300 K": 8.1}, "doping_at_that_power_factor_per_cm3": {"300 K": 2e+20}, "seebeck_coefficient_at_that_power_factor_microvolt_per_K": {"300 K": 100}}, "gap_of_these_bands_eV": 2.66}, "structure": {"cell": {"a": 3.909, "c": 5.527}, "sites": [["Zn", "2g", 0, 0.5, 0.2629], ["Se", "1a", 0, 0, 0], ["S", "1c", 0.5, 0.5, 0.5]], "relaxed_in": "r²SCAN", "starting_structure": "a calculated one from the Materials Project"}, "ground_state": {"method": "r²SCAN", "program": "dft", "energy_above_hull_meV_per_atom": 10, "magnetic_order": "none"}, "notes_on_the_results": {"notes": ["The bands are r²SCAN's, corrected by a fit to HSE06's own levels at 63 k-points. Near the edges the fit misses a point that is left out of it by about 1 meV, on average.", "The bands have a gap of 2.66 eV, against a gap of 2.08 eV in r²SCAN with spin–orbit coupling.", "Within 0.3 eV of their top, the valence bands have maxima at Γ (one valley) and at Γ (one valley, 0.07 eV lower).", "The highest power factor is sought among the dopings of 10¹⁷ to 10²¹ per cm³ that give the coefficient the carriers' own sign, and leave the Fermi level within 0.5 eV of the gap. At 300, 600 and 900 K it is still rising at one of those limits. At 300 K its coefficient is under 100 μV/K in size, so the carriers' own conduction of heat would leave a poor thermoelectric."], "on_the_method": {"known_error": "In our only tests with gaps over 1 eV in r²SCAN, on three oxides and TiCoSb, whose gaps reach 2.2 eV, it fell short of all 14 measured coefficients, typically by a third."}}, "run_times": {"this_property": ["r²SCAN+SOC single point with band energies, 6 runs (4 atoms, 96 k-points): from 8 s (bands at 3 k-points) to 22 s (bands at 86 k-points) on 4 vCPUs (AMD EPYC), summing to 90 s.", "Gaussian-process model of a hybrid's correction to the bands, 3 runs: 2 s each on 4 vCPUs (AMD EPYC), summing to 6 s.", "HSE06+SOC single point with band energies, 2 runs (4 atoms, 64 k-points, light settings): 44 s (bands at 28 k-points) and 46 s (bands at 20 k-points) on 16 vCPUs (AMD EPYC).", "BoltzTraP2, band interpolation and Boltzmann transport (4 atoms, 8 bands, 179 irreducible k-points): 20 s on 4 vCPUs (AMD EPYC).", "BoltzTraP2, band interpolation and search for valleys (4 atoms, 8 bands, 179 irreducible k-points): 24 s on 4 vCPUs (AMD EPYC).", "Together these used 33 vCPU-minutes."]}}